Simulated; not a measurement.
{"formula": "YScO2S", "space_group": "P4mm", "property": "Seebeck coefficient against doping and temperature", "of": {"carriers": "holes"}, "method": {"name": "Boltzmann equation at a constant relaxation time, on HSE06's bands with spin–orbit coupling, as our own script fitted them to its levels and r²SCAN's", "program": "The DFT code and BoltzTraP2 26.3.1", "known_error": "In our only tests with gaps over 1 eV in r²SCAN, on three oxides and TiCoSb, whose gaps reach 2.2 eV, it fell short of all 14 measured coefficients, typically by a third."}, "notes": ["BoltzTraP2 interpolated the bands from 440 k-points that symmetry leaves distinct, and misses further points near the edges by about 1 meV.", "Each mass is that of one parabolic band with as many holes and the same conductivity or Seebeck coefficient.", "The values without an axis are for grains of all orientations side by side.", "While one sign of carrier conducts, the coefficient depends on how the relaxation time changes with energy, and not on its length. The second set of values has scattering in proportion to the density of states, which in doped crystals missed measurements by more, nearly always falling short, and sometimes had the wrong sign.", "Doping only moves the Fermi level in the static crystal's bands, which is crude at 10²¹ per cm³. Phonon drag and polarons are left out, and whether the crystal can be so doped or so heated isn't calculated.", "The remaining notes are on the crystal's structure and ground state.", "The gap in r²SCAN is typically 20 to 30% too narrow, by our tests."], "caution": "Some of these results are doubtful; see the notes after them.", "structure": {"cell": {"a": 3.82, "c": 5.832}, "sites": [["Y", "1a", 0, 0, 0], ["Sc", "1b", 0.5, 0.5, 0.3408], ["O", "2c", 0.5, 0, 0.2156], ["S", "1b", 0.5, 0.5, 0.7695]], "relaxed_in": "r²SCAN", "starting_structure": "a calculated one from the Open Quantum Materials Database"}, "values": {"net_doping_per_cm3": [1e+18, 1e+19, 1e+20, 1e+21], "seebeck_coefficient_microvolt_per_K": {"300 K": [663, 467, 285, 135], "600 K": [783, 584, 388, 200], "900 K": [824, 626, 428, 231]}, "seebeck_coefficient_with_scattering_by_density_of_states_microvolt_per_K": {"300 K": [508, 314, 150, 79], "600 K": [685, 488, 299, 159], "900 K": [781, 583, 388, 217]}, "seebeck_coefficient_by_axis_microvolt_per_K": {"a": {"300 K": [665, 469, 288, 138], "600 K": [787, 589, 392, 204], "900 K": [828, 630, 432, 235]}, "c": {"300 K": [646, 449, 264, 104], "600 K": [734, 536, 338, 145], "900 K": [765, 566, 368, 169]}}, "conductivity_over_relaxation_time_1e18_per_ohm_m_s": {"300 K": [0.023, 0.23, 2.2, 22], "600 K": [0.022, 0.22, 2.2, 22], "900 K": [0.021, 0.21, 2.1, 21]}, "conductivity_over_relaxation_time_by_axis_1e18_per_ohm_m_s": {"a": {"300 K": [0.03, 0.3, 3.0, 31], "600 K": [0.03, 0.3, 3.0, 30], "900 K": [0.03, 0.3, 3.0, 30]}, "c": {"300 K": [0.0077, 0.076, 0.75, 6.5], "600 K": [0.0057, 0.057, 0.56, 4.8], "900 K": [0.0043, 0.043, 0.42, 3.7]}}, "fermi_level_below_the_valence_band_top_eV": {"300 K": [-0.11, -0.05, 0.01, 0.11], "600 K": [-0.31, -0.19, -0.07, 0.07], "900 K": [-0.52, -0.35, -0.17, 0.03]}, "conductivity_mass_in_electron_masses": {"300 K": [1.2, 1.2, 1.3, 1.3], "600 K": [1.3, 1.3, 1.3, 1.3], "900 K": [1.3, 1.3, 1.3, 1.3]}, "seebeck_mass_in_electron_masses": {"300 K": [3.7, 3.8, 4.2, 5.3], "600 K": [4.7, 4.7, 4.7, 4.8], "900 K": [4.3, 4.3, 4.3, 4.2]}, "highest_power_factor_over_relaxation_time_1e10_W_per_m_K2_s": {"300 K": 41, "600 K": 87, "900 K": 110}, "doping_at_that_power_factor_per_cm3": {"300 K": 1e+21, "600 K": 1e+21, "900 K": 1e+21}, "seebeck_coefficient_at_that_power_factor_microvolt_per_K": {"300 K": 135, "600 K": 200, "900 K": 231}, "gap_of_these_bands_eV": 4.36}, "ground_state": {"method": "r²SCAN", "program": "dft", "energy_above_hull_meV_per_atom": 38, "magnetic_order": "none"}, "notes_on_the_results": {"notes": ["The bands are r²SCAN's, corrected by a fit to HSE06's own levels at 63 k-points. Near the edges the fit misses a point that is left out of it by about 6 meV, on average.", "The bands have a gap of 4.36 eV, against a gap of 3.57 eV in r²SCAN with spin–orbit coupling.", "Within 0.3 eV of their top, the valence bands have maxima at Z (one valley) and at Z (one valley, 0.08 eV lower). Valleys with a barrier of under 15 meV between them count as one.", "The highest power factor is sought among the dopings of 10¹⁷ to 10²¹ per cm³ that give the coefficient the carriers' own sign, and leave the Fermi level within 0.5 eV of the gap. At 300, 600 and 900 K it is still rising at one of those limits."]}, "run_times": {"this_property": ["r²SCAN+SOC single point with band energies, 3 runs (5 atoms, 100 k-points): from 11 s to 20 s (both of those: bands at 15 k-points) on 4 vCPUs (Intel Xeon), summing to 48 s.", "r²SCAN+SOC single point with band energies, 3 runs (5 atoms, 100 k-points): from 8 s (bands at 95 k-points) to 16 s (bands at 184 k-points) on 16 vCPUs (Intel Xeon), summing to 34 s.", "Gaussian-process model of a hybrid's correction to the bands, 3 runs: 2 s each on 4 vCPUs (AMD EPYC), summing to 6 s.", "HSE06+SOC single point with band energies, 2 runs (5 atoms, 64 k-points, light settings): 59 s (bands at 20 k-points) and 78 s (bands at 28 k-points) on 16 vCPUs (Intel Xeon).", "BoltzTraP2, band interpolation and Boltzmann transport (5 atoms, 14 bands, 440 irreducible k-points): 9 s on 4 vCPUs (AMD EPYC).", "BoltzTraP2, band interpolation and search for valleys (5 atoms, 14 bands, 440 irreducible k-points): 4 s on 4 vCPUs (AMD EPYC).", "Together these used 50 vCPU-minutes."]}}